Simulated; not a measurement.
{"formula": "PrLuSe3", "space_group": "Cmcm", "property": "relaxed structure and ground state", "method": {"name": "r²SCAN+D4", "program": "our DFT code", "in_general": "The crystal is relaxed with density functional theory in our DFT code, a plane-wave PAW code, using r²SCAN+D4, with spin. That is r²SCAN, a meta-GGA functional, with the D4 correction for dispersion forces. DFT starts from a learned potential's guess (PET-MAD or PET-OMat) where that lies near the starting structure, and from the starting structure too where the guess goes far. A few collinear magnetic orders are tried wherever a moment survives, and the relaxation keeps the starting symmetry unless such an order lowers it. All this is at 0 K, for perfectly ordered crystals, without zero-point energy, spin–orbit coupling or a Hubbard U. D4 adds an attraction between pairs of atoms, whose strength goes by their elements, their numbers of neighbours and their estimated charges, and a term for triples. For many elements the pairs' strength can change abruptly with the number of neighbours, which put steps of up to 40 meV per atom in the energies of their measured crystals as we scaled the cells. Such steps turned up with Be, Na, Mg, K, Ca, Cr, Mn, Fe, Co, Ni, Rb, Sr, Tc, Ru, Pd, In, Sn, Cs, Ba, Eu, Re, Os, Tl and Pb, though seldom with some of them. Smaller ones, of up to about 7 meV per atom, also turned up with some of the other elements, most often Mo and W.", "caveats": ["Holding 4f in the core leaves false steps in formation energy. Beyond La's own error against measurement, our sesquioxides in plain r²SCAN are bound too weakly by 0.4 eV for each Pr, 0.25 for Nd and 0.1 for Sm, and too strongly by up to 0.1 for Tb to Er and 0.2 for Tm.", "The steps are smaller in alloys. The energy above competing phases mostly cancels these steps. A frozen 4f shell overstates the lanthanides' contraction. In our r²SCAN tests against measured cells, insulators' volumes were typically 2% too large with Pr or Nd and 1 to 2% too small with Dy to Tm, against 0.5% too large with Y, La or Lu.", "Our PAW files hold the 4f electrons of Pr in the core, as those of a trivalent ion, so its 4f moments and levels are left out unless a method treats that shell by name."]}, "notes": ["Pr is calculated as trivalent, with its 4f electrons held in the core, so their moment and levels are left out. Its PAW file is pslibrary's, regenerated by Quantum ESPRESSO 7.5's atomic code with an added f projector that was set by agreement with VASP.", "Holding 4f in the core leaves false steps in formation energy. Beyond La's own error against measurement, our sesquioxides in plain r²SCAN are bound too weakly by 0.4 eV for each Pr, 0.25 for Nd and 0.1 for Sm, and too strongly by up to 0.1 for Tb to Er and 0.2 for Tm. Gd's and Lu's, with 4f in the valence, are 0.15 and 0.2 too weak on that scale. The steps are smaller in alloys. The energy above competing phases mostly cancels these steps. A frozen 4f shell overstates the lanthanides' contraction. In our r²SCAN tests against measured cells, insulators' volumes were typically 2% too large with Pr or Nd and 1 to 2% too small with Dy to Tm, against 0.5% too large with Y, La or Lu."], "structure": {"cell": {"a": 4.025, "b": 13.06, "c": 9.937}, "sites": [["Pr", "4c", 0, 0.2522, 0.25], ["Lu", "4a", 0, 0, 0], ["Se", "4c", 0, 0.9159, 0.25], ["Se", "8f", 0, 0.3575, 0.5615]], "relaxed_in": "r²SCAN+D4", "starting_structure": "a measured one from the Crystallography Open Database", "before_relaxation": {"space_group": "Cmcm", "cell": {"a": 4.005, "b": 12.996, "c": 9.865}, "sites": [["Pr", "4c", 0, 0.2518, 0.25], ["Lu", "4a", 0, 0, 0], ["Se", "4c", 0, 0.9135, 0.25], ["Se", "8f", 0, 0.3562, 0.5623]]}}, "values": {"volume_Å3_per_atom": 26.12, "density_g_per_cm3": 7.03, "formation_energy_eV_per_atom": -2.179, "band_gap_eV": 0.73, "least_direct_gap_eV": 1.19, "magnetic_order_without_4f_moments": "none"}, "measured": ["Measured at 193 K: a = 4.005 Å, b = 12.996 Å and c = 9.865 Å (Jin et al., Inorganic Chemistry, 2007; COD 4338939). The relaxed volume is 1.7% larger. In the measured cell, the relaxed fractional coordinates put every atom within 0.04 Å of its measured place."], "notes_on_the_results": {"notes": ["Relaxed PrLuSe₃: space group Cmcm, 10 atoms in the primitive cell, 26.12 Å³ per atom, 7.03 g/cm³", "Neighbours: Pr has 8 Se (2 at 2.94, 4 at 3.10 and 2 at 3.39 Å). Lu has 6 Se (2 at 2.72 and 4 at 2.81 Å) [LuSe₆ octahedron, angles 86 to 94°]. Se1 has 2 Lu at 2.72 Å and 2 Pr at 2.94 Å. Se2 has 2 Lu at 2.81 Å (92° apart) and 3 Pr (2 at 3.10 and 1 at 3.39 Å).", "Formation energy: −2.179 eV per atom, from double hcp Pr (space group P6_3/mmc), hcp Lu (space group P6_3/mmc, ferromagnetic in r²SCAN+D4, unlike the real metal; the moments lower it by about 25 meV per atom) and trigonal Se (space group P3_121).", "Magnetism: no moments survive from a start with parallel spins. Pr's 4f moment is left out, since its 4f electrons are held in the core.", "Band gap (r²SCAN+D4): 0.73 eV, indirect, from Γ to the zone-boundary point k = (0, 1, 0). The least direct gap is 1.19 eV, at a point near k = (0, 0.67, 0). Here k is in the reciprocal axes of the conventional cell."]}, "run_times": {"this_calculation": ["Our DFT code, r²SCAN+D4 single point, 3 runs (10 atoms): from 12 s (162 k-points) to 30 s (48 k-points, spin-polarised) on 4 vCPUs, summing to 60 s.", "Our DFT code, r²SCAN+D4 relaxation (10 atoms, 80 k-points, 5 steps): 15 s on 4 vCPUs (AMD EPYC).", "Our DFT code, r²SCAN+D4 single point with band energies (10 atoms, 96 k-points, bands at 100 k-points): 8 s on 16 vCPUs (AMD EPYC).", "Our DFT code, r²SCAN+D4 single point with band energies (10 atoms, 96 k-points, bands at 15 k-points): 14 s on 4 vCPUs (AMD EPYC).", "Together these used 8.1 vCPU-minutes."]}}